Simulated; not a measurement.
{"formula": "K3PuP2S8", "space_group": "P2_1/c", "property": "magnetic ground state among collinear orders", "method": {"name": "r²SCAN+rVV10", "program": "dft", "known_error": "On compounds of Ce, Yb and the actinides in our tests, it told rightly whether a magnet has a net moment or is an antiferromagnet in 29 of 41, and gave moments to 30 of 43 that have no magnetic order."}, "notes": ["The moments are spins alone, and a site's is that within a sphere whose radius is about 0.4 of its atom's shortest bond.", "The values with spin–orbit coupling rest on a further run, with no atom moved and the spins started along c. All the others leave it out. A small change in an actinide's spin doesn't show that the coupling matters little.", "A partly filled 5f shell has several states in r²SCAN, and a calculation can end in one that is up to 0.1 eV per atom above the lowest, with another gap and another ranking of the magnetic orders.", "The moments on plutonium are the spins alone, without the orbital moment, which opposes the spin and is usually as large or larger. The real moments on plutonium, and their order, may be quite different, or they may vanish. With five 5f electrons plutonium's real moment is about 1 μB at most, and with six it is zero, so a larger spin here doesn't mean a larger real moment.", "r²SCAN puts the filled 5f levels of plutonium too high and the empty ones too low, so the real gap may be much wider than r²SCAN's.", "With spin–orbit coupling a gap in r²SCAN+rVV10 is usually too narrow, so it needn't be nearer the real one than the gap without."], "caution": "Some of these results are doubtful; see the notes after them.", "structure": {"cell": {"a": 8.9, "b": 17.02, "c": 9.368, "beta": 88.41}, "sites": [["K", "4e", 0.1066, 0.2084, 0.1363], ["K", "4e", 0.2296, 0.0251, 0.5186], ["K", "4e", 0.3925, 0.7023, 0.8627], ["Pu", "4e", 0.278, 0.5101, 0.4665], ["P", "4e", 0.0267, 0.6005, 0.723], ["P", "4e", 0.4905, 0.1058, 0.2468], ["S", "4e", 0.0387, 0.0192, 0.182], ["S", "4e", 0.0681, 0.6286, 0.9264], ["S", "4e", 0.1721, 0.6562, 0.5853], ["S", "4e", 0.1899, 0.1304, 0.8223], ["S", "4e", 0.2865, 0.6208, 0.2238], ["S", "4e", 0.3645, 0.174, 0.3764], ["S", "4e", 0.4533, 0.5144, 0.7469], ["S", "4e", 0.454, 0.1296, 0.0356]], "relaxed_in": "r²SCAN+rVV10", "starting_structure": "a measured one from the Crystallography Open Database"}, "values": {"magnetic_order": "antiferromagnetic", "kind_of_order_is_decided_in_this_method": false, "net_moment_μB_per_formula_unit": 0.0, "site_moments_μB": {"Pu": [4.79, -4.79]}, "with_spin_orbit": {"sizes_of_spin_moments_μB": {"Pu": 4.61}}, "without_it_on_the_same_k_points": {"sizes_of_spin_moments_μB": {"Pu": 4.79}}, "list_of_orders": [{"order": "the ground state's order (spins opposed in none of the Pu–Pu pairs at 4.03 Å, none at 4.98 Å, none at 9.37 Å and all at 9.41 Å)", "energy_meV_per_magnetic_atom": 0.0}, {"order": "spins opposed in none of the Pu–Pu pairs at 4.03 Å, none at 4.98 Å, all at 9.37 Å and half at 9.41 Å", "energy_meV_per_magnetic_atom": 0.0}, {"order": "parallel spins", "energy_meV_per_magnetic_atom": 0}, {"order": "spins opposed in none of the Pu–Pu pairs at 4.03 Å, all at 4.98 Å, none at 9.37 Å and all at 9.41 Å", "energy_meV_per_magnetic_atom": 2.1}, {"order": "spins opposed in all of the Pu–Pu pairs at 4.03 Å, none at 4.98 Å, none at 9.37 Å and none at 9.41 Å", "energy_meV_per_magnetic_atom": 4.5}]}, "ground_state": {"method": "r²SCAN+rVV10", "program": "dft", "energy_above_hull_meV_per_atom": 0}, "notes_on_the_results": {"notes": ["By their coarse meshes of k-points, the list's energies can be several meV off.", "The magnetic order is undecided, since the lowest states are too close to rank with confidence. One of them has a net moment of 5.0 μB per formula unit, and the values are for another. Spins are parallel out to 9.37 Å, and opposed in all of the Pu–Pu pairs at 9.41 Å and in none at 9.50 Å. The spins form alternating (010) layers, 8.5 Å apart.", "This is the lowest state found from 20 collinear starts. The list's distances and energies, per Pu, are from rougher runs with fewer k-points, on one structure close to the final one. With the two compared states relaxed and with the full k-points, this state lies within 0.1 meV per Pu of parallel spins. The list leaves out further states, from +6.7 up.", "The ground state's band edges weren't searched for again with spin–orbit coupling, so its gap with that may be too wide."]}}